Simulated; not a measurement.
{"formula": "LaMgB5O10", "space_group": "P2_1/c", "property": "elastic stiffness", "method": {"name": "r²SCAN, from the stresses under strains of about 1% with the atoms relaxed, at 0 K", "program": "dft", "known_error": "In our tests of r²SCAN on semiconductors and insulators without moments, the bulk modulus was typically 6% from the measured one (167 crystals), and the shear modulus 4%, mostly too high (57)."}, "notes": ["The constants are the independent ones, in Voigt's notation, with x along a and y in the plane of a and b.", "The first three moduli are a polycrystal's, as Hill's means of Reuss's and Voigt's bounds, and they give the sound speeds and the Debye temperature. The hydrostatic bulk modulus is a single crystal's, in the limit of zero pressure. The minimum conductivity is Cahill's estimate of what vibrations alone would carry in the same solid fully disordered, at high temperature, and isn't the crystal's.", "An elastically stable crystal can still have unstable vibrations.", "The remaining notes are on the crystal's structure and ground state.", "The gap in r²SCAN is typically 20 to 30% too narrow, by our tests."], "structure": {"cell": {"a": 8.815, "b": 7.611, "c": 12.689, "beta": 131.69}, "sites": [["La", "4e", 0.0514, 0.1887, 0.2348], ["Mg", "4e", 0.4889, 0.5872, 0.8793], ["B", "4e", 0.0984, 0.6707, 0.6116], ["B", "4e", 0.1594, 0.5934, 0.0103], ["B", "4e", 0.2683, 0.0335, 0.0517], ["B", "4e", 0.3582, 0.585, 0.2702], ["B", "4e", 0.4881, 0.1851, 0.9159], ["O", "4e", 0.0318, 0.7201, 0.9927], ["O", "4e", 0.0811, 0.1043, 0.9137], ["O", "4e", 0.1238, 0.5346, 0.8954], ["O", "4e", 0.2187, 0.7237, 0.243], ["O", "4e", 0.233, 0.5226, 0.6454], ["O", "4e", 0.318, 0.627, 0.5101], ["O", "4e", 0.3247, 0.5373, 0.1424], ["O", "4e", 0.327, 0.0771, 0.8166], ["O", "4e", 0.4367, 0.1559, 0.1237], ["O", "4e", 0.4392, 0.1524, 0.4314]], "relaxed_in": "r²SCAN", "starting_structure": "a measured one from the Crystallography Open Database"}, "values": {"bulk_modulus_GPa": 155, "shear_modulus_GPa": 79.6, "young_modulus_GPa": 204, "poisson_ratio": 0.28, "elastically_stable": true, "elastic_constants_GPa": {"C11": 229, "C12": 102, "C13": 130, "C22": 272, "C23": 102, "C33": 243, "C44": 99.1, "C55": 84.6, "C66": 99.2, "C15": 41.7, "C25": 5.6, "C35": 3.7, "C46": 1.1}, "density_g_per_cm3": 3.94, "hydrostatic_bulk_modulus_GPa": 152, "bulk_modulus_bounds_GPa": [152, 157], "shear_modulus_bounds_GPa": [75.2, 83.9], "universal_anisotropy_index": 0.61, "bulk_over_shear_modulus": 1.94, "young_moduli_along_x_y_z_GPa": [132, 214, 157], "linear_compressibilities_along_x_y_z_per_TPa": [2.72, 2.0, 1.85], "longitudinal_sound_speed_km_per_s": 8.13, "transverse_sound_speed_km_per_s": 4.49, "mean_sound_speed_km_per_s": 5.01, "debye_temperature_K": 708, "minimum_lattice_thermal_conductivity_W_per_m_K": 2.1}, "ground_state": {"method": "r²SCAN", "program": "dft", "energy_above_hull_meV_per_atom": 0, "magnetic_order": "none"}, "run_times": {"this_property": ["r²SCAN relaxation in a fixed cell for the elastic constants, 9 runs (68 atoms, 36 k-points): from 27 s (3 steps) to 64 s (5 steps) on 16 vCPUs (AMD EPYC), summing to 6.8 min."]}}